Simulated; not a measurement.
{"formula": "TlMnPuCl6", "space_group": "P-31c", "property": "magnetic ground state among collinear orders", "method": {"name": "r²SCAN+U+rVV10 (U = 1.7 eV on Mn)", "program": "dft", "known_error": "On oxides and halides with a U in our tests, it told rightly whether a magnet has a net moment or is an antiferromagnet in 158 of 184, missed measured ordered moments by 0.3 μB on average, and gave an order to 10 of 11 that really have none."}, "notes": ["The moments are spins alone, and a site's is that within a sphere whose radius is about 0.4 of its atom's shortest bond.", "The values with spin–orbit coupling rest on a further run, with no atom moved and the spins started along c. All the others leave it out. A small change in an actinide's spin doesn't show that the coupling matters little.", "A partly filled 5f shell has several states in r²SCAN, and a calculation can end in one that is up to 0.1 eV per atom above the lowest, with another gap and another ranking of the magnetic orders.", "The moments on plutonium are the spins alone, without the orbital moment, which opposes the spin and is usually as large or larger. The real moments on plutonium, and their order, may be quite different, or they may vanish. With five 5f electrons plutonium's real moment is about 1 μB at most, and with six it is zero, so a larger spin here doesn't mean a larger real moment.", "r²SCAN puts the filled 5f levels of plutonium too high and the empty ones too low, so the real gap may be much wider than r²SCAN's, as it was by 1.5 to 2 eV in our tests of three dioxides.", "With spin–orbit coupling a gap in r²SCAN+U+rVV10 is usually too narrow, so it needn't be nearer the real one than the gap without."], "caution": "Some of these results are doubtful; see the notes after them.", "values": {"magnetic_order": "ferrimagnetic", "kind_of_order_is_decided_in_this_method": true, "net_moment_μB_per_formula_unit": 0.0, "site_moments_μB": {"Mn": 4.49, "Pu": -4.7, "Cl": 0.04}, "with_spin_orbit": {"sizes_of_spin_moments_μB": {"Mn": 4.49, "Pu": 4.54}, "net_spin_moment_μB_per_formula_unit": 0.14}, "without_it_on_the_same_k_points": {"sizes_of_spin_moments_μB": {"Mn": 4.49, "Pu": 4.7}, "net_spin_moment_μB_per_formula_unit": 0.0}, "list_of_orders_from_another_structure_or_filling": [{"order": "spins opposed in 2/3 of the Mn–Pu pairs at 3.95 Å and all at 6.70 Å", "energy_meV_per_magnetic_atom": -52}, {"order": "spins opposed in 2/3 of the Mn–Pu pairs at 3.95 Å and half at 6.70 Å", "energy_meV_per_magnetic_atom": -52}, {"order": "spins opposed in 2/3 of the Mn–Pu pairs at 3.95 Å and none at 6.70 Å", "energy_meV_per_magnetic_atom": -52}, {"order": "spins opposed in 1/3 of the Mn–Pu pairs at 3.95 Å and half at 6.70 Å", "energy_meV_per_magnetic_atom": -47}, {"order": "parallel spins", "energy_meV_per_magnetic_atom": 0}, {"order": "the ground state's order (spins opposed in all of the Mn–Pu pairs at 3.95 Å and all at 6.70 Å)", "energy_meV_per_magnetic_atom": 92}]}, "structure": {"cell": {"a": 6.894, "c": 13.206}, "sites": [["Tl", "2b", 0, 0, 0], ["Mn", "2c", "1/3", "2/3", 0.25], ["Pu", "2d", "2/3", "1/3", 0.25], ["Cl", "12i", 0.0198, 0.3827, 0.1374]], "relaxed_in": "r²SCAN+U+rVV10 (U = 1.7 eV on Mn)", "starting_structure": "a calculated one from the Alexandria database"}, "ground_state": {"method": "r²SCAN+U+rVV10", "program": "dft", "energy_above_hull_meV_per_atom": 62}, "notes_on_the_results": {"notes": ["By their coarse meshes of k-points, the list's energies can be several meV off.", "Spins are opposed in all of the Mn–Pu pairs at 3.98 Å.", "This is the lowest state found from 13 collinear starts. The list's distances and energies, per Mn or Pu atom, are from rougher runs with fewer k-points, on the structure to which parallel spins first relaxed. With the two compared states relaxed and with the full k-points, this state lies 5.8 meV per Mn or Pu atom below parallel spins. The order that is lowest in the list ends 1.6 meV per Mn or Pu atom above this one. The list leaves out further states, from −47 up. In the list, the state at +92 is a metal.", "Parallel spins gain 60 meV per Mn or Pu atom by a distortion that changes the crystal's symmetry, to which an opposed order led, and the comparison allows for that. Much of that gain may come from another filling of the f orbitals, and not from the atoms' moves.", "A distortion to a lower symmetry strains the crystal by up to 0.3% and shifts atoms by up to 0.03 Å, which is averaged out in the structure that is given.", "The list is from before parallel spins gained 60 meV per Mn or Pu atom, so its differences hold much of that gain, and aren't couplings of the spins."]}}